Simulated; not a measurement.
{"series": "Impurities in place of O beside the boundary between the oxides, in the film of interface 2, in a stack of amorphous HfO₂ and amorphous SiO₂ between TiN(001) electrodes with 1.7 more O per nm², by the element", "what_changes": "the element", "about": "These values are gathered from the members' own records, and the series may have further members that aren't given here. A pair of members is compared in the methods that have both. The methods disagree on it if two put it in opposite orders, each by more than any stated margin, and it's otherwise too close to tell if one is within that margin. Signs are counted likewise. A percentage is null where the mean size is within the margin. Agreement between methods doesn't show that they're right.", "quantities": [{"quantity": "the formation energy at the electrode's Fermi level, with atoms from their elements, in eV", "methods_and_checks": ["Plane-wave PAW DFT, with waves that fade out about a cutoff of 510 eV and end at 561, a shifted 2×2×1 k-mesh and 0.2 eV of Gaussian smearing, extrapolated to none. The meta-GGA r²SCAN relaxed all the atoms, and so did the screened hybrid HSE06 for a defect that was put over 3.5 Å into the oxide. The other values, with the meta-GGA LAK's and the GGA PBEsol's, are single points on r²SCAN's structures. Each functional's last run had a search for lower electronic states, and a free spin unless a note says otherwise. A hybrid gives the oxide the widest gap of these, and is the least suited to the metal. Against 10 measured barriers for electrons, in stacks with stoichiometric interfaces, HSE06 was 1.34 eV off on average (42% of their size), mostly too low. That failed our check, as it did no better between like cases than predicting no change. Against 8 measured barriers for electrons, in stacks with oxidised interfaces, HSE06 was 0.80 eV off on average (25% of their size), mostly too low. That failed our check, as it did no better between like cases than predicting no change. A defect's shift of the barrier had the measured sign in 9 of 9 cases in HSE06, as a median over sites, though 7 of those medians were under 0.1 eV. No formation energy or size of a shift was checked. The cell is neutral, so any charge on the defect comes from the electrodes, whose Fermi level sets it. Every value is for this cell's 8.6 × 10¹³ defects per cm², with no correction to a lone defect. Inside the oxide that density favours smaller charges, lowers a positive defect's levels and raises a negative one's. No value has vibrations or temperature. The clean stack has fields of its own, which a charged defect feels: its bands fall towards the boundary between the oxides from both sides, by about 1.2 eV through the SiO₂. The site lies 9.0 Å from the electrode's outer plane at interface 2 and 1.8 Å from the boundary between the oxides, in the amorphous SiO₂, where O297 had two Si."], "members": [{"member": "F", "note": "Its charge state is +1 in HSE06, LAK and r²SCAN. In HSE06 and r²SCAN the bonding also changed over 5 Å from the defect (10 bonds), which is particular to this model, and the bands' shifts include that dipole. Atoms there moved by up to 1.1 Å, so in another cell the energy could differ by half an eV or more. In LAK charge 0 is only 0.07 eV higher. By a continuum model that is good to about a factor of two, with a charge of +1 its periodic copies raise the formation energy by roughly 0.1 eV, against a lone defect's between the same electrodes.", "HSE06": 1.4, "LAK": 1.75, "r²SCAN": 1.53}, {"member": "N", "note": "Its charge state is −1 in HSE06, LAK and r²SCAN. In HSE06 and r²SCAN the bonding also changed over 5 Å from the defect (5 bonds), which is particular to this model, and the bands' shifts include that dipole. By a continuum model that is good to about a factor of two, with a charge of −1 its periodic copies raise the formation energy by roughly 0.1 eV, against a lone defect's between the same electrodes.", "HSE06": 2.06, "LAK": 2.07, "r²SCAN": 2.16}], "agreement": {"margin": 0.05, "all methods": {"on_each_member's_sign": {"agree": 2, "disagree": 0}, "on_each_pair's_order": {"agree": 1, "disagree": 0}}, "LAK against HSE06": {"on_each_member's_sign": {"agree": 2, "disagree": 0}, "on_each_pair's_order": {"agree": 1, "disagree": 0}, "mean_difference": 0.18, "mean_absolute_difference_as_percent_of_the_mean_size": 10.4, "mean_absolute_difference_in_changes_between_members_as_percent_of_their_mean_size": 51.5}, "r²SCAN against HSE06": {"on_each_member's_sign": {"agree": 2, "disagree": 0}, "on_each_pair's_order": {"agree": 1, "disagree": 0}, "mean_difference": 0.115, "mean_absolute_difference_as_percent_of_the_mean_size": 6.6, "mean_absolute_difference_in_changes_between_members_as_percent_of_their_mean_size": 4.5}}}]}